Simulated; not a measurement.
{"formula": "V6RhAl", "space_group": "Pm-3", "property": "plasma frequency and Fermi velocity", "method": {"name": "r²SCAN", "program": "The DFT code and BoltzTraP2 26.3.1", "known_error": "In our tests on 28 metals, its plasma frequencies missed the measured ones by 13% in the median and were mostly too high, most of all in the magnets Fe and FeSn, at 1.7 and 2.6 times the measured."}, "notes": ["BoltzTraP2 interpolated the bands from 791 irreducible k-points. The sums over the Fermi surface are at 300 K, without spin–orbit coupling. The plasma frequency is Drude's, unscreened. All electrons are taken to have one mean free path λ, which isn't calculated. Correlations that make electrons heavier are left out."], "values": {"plasma_frequency_eV": 2.88, "rms_fermi_velocity_1e5_m_per_s": 2.17, "resistivity_times_mean_free_path_1e-16_ohm_m2": 14.5}, "structure": {"cell": {"a": 4.756}, "sites": [["V", "6f", 0.2481, 0, 0.5], ["Rh", "1a", 0, 0, 0], ["Al", "1b", 0.5, 0.5, 0.5]], "relaxed_in": "r²SCAN", "starting_structure": "a calculated one, made by putting other elements into a structure from the Materials Project or the Crystallography Open Database and relaxing it with the learned potential PET-OMat"}, "ground_state": {"method": "r²SCAN", "program": "dft", "energy_above_hull_meV_per_atom": 40, "magnetic_order": "none"}, "notes_on_the_results": {"notes": ["On their own k-mesh, these sums have 0.91 states per eV and atom at the Fermi level."]}, "run_times": {"this_property": ["r²SCAN single point with band energies, 2 runs (8 atoms, 432 k-points): 6 s (bands at 48 k-points) and 14 s (bands at 121 k-points) on 4 vCPUs (AMD EPYC).", "r²SCAN single point with band energies, 5 runs (8 atoms, 432 k-points): from 9 s (bands at 320 k-points) to 12 s (bands at 791 k-points) on 16 vCPUs (AMD EPYC), summing to 49 s.", "BoltzTraP2, band interpolation and Boltzmann transport, 4 runs (8 atoms, 6 bands): from 5 s (48 irreducible k-points) to 12 s (791 irreducible k-points) on 4 vCPUs (AMD EPYC), summing to 29 s.", "Together these used 16 vCPU-minutes."]}}